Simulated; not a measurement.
{"material": "amorphous Ga₂Hf₂O₇ on GaN", "family": "amorphous insulators on GaN and silicon carbide", "design": {"channel": "GaN", "host": "Hf", "guest": "Ga", "share": 0.5, "nitrogen": 0}, "what": "one periodic stack of amorphous Ga₂Hf₂O₇ and GaN(0001), with two interfaces", "formula": "Ga140Hf20H18N120O79", "method": "Quenched from the melt with the learned potential PET-MAD, and partly relaxed in r²SCAN with the channel's inner planes held. The barriers use this stack's line-up, HSE06 edges for the channel, and dielectric-dependent PBE0 edges for the vibrating glass. The channel is two mirrored halves, whose backs are capped with hydrogen and face each other across a gap.", "check_against_measurements": {"summary": "Barriers for holes were compared with 18 photoemission values from three groups, mostly of simple oxides on GaN. A change of insulator within one group's values was 0.63 eV off, against 1.03 eV for predicting no change, but among the metal oxides alone it was hardly better than predicting no change. Barriers for electrons failed the same check (1.6 eV off, no better than no change), and oxynitrides, the interface's own dipole and the other properties are unchecked.", "properties": {"barrier for holes": {"bar": "missed, with an error in a change of 0.63 eV, where 0.5 was allowed and predicting no change gives 1.03", "least_change_taken_as_resolved": "0.65 eV"}}, "failed": {"barrier for electrons": "an error in a change of 1.63 eV, against a bar of 0.50 and 1.60 for predicting no change"}}, "known_limit": "Against 12 measured cases on GaN and SiC, ten of this method's conduction edges were within about 0.8 eV, as often high as low. MgO's was about 3 eV too low, and that of an oxide of Al and Ti 1.5 eV too high. So a change in the barrier for electrons between insulators was no better than predicting none.", "caveats": ["By our own rule, a cell is partly crystallised if its cations' strongest Bragg peak is over half a perfect crystal's. Glassy ones have 0.15 to 0.4 of it, and some lie between.", "The hybrid's gaps of these glasses can miss those of real films by about 2 eV either way. Silica's is 9.9 eV against a measured 8.9 (Afanas'ev and Stesmans, 2000), and MgO's barriers on GaN are 2.3 eV for holes and 0.1 for electrons, against a measured 1.2 and 2.8 (Supardan and colleagues, 2019)."], "against_photoemission": "This very pair wasn't compared. In the check's Ga₂O₃ on GaN, the insulator's conduction edge over the channel's valence edge is 0.38 eV below one group's measured value, and the barrier for holes is within 0.1 eV of one group's measured value. In the check's HfO₂ on GaN, the barrier for holes is 0.31 eV above the median of 2 series of measurements (whose values span 1.3 eV). This design may miss by another amount.", "quench_ps": 13.8, "partly_crystallised": false, "strongest_bragg_peak_of_the_cations": 0.281, "barriers_ev": {"electrons": 1.451, "holes": 0.992}, "r2scan_gap_at_one_k_point_ev": 2.37, "largest_force_left_ev_angstrom": 0.148, "structure_from_learned_potential": {"lattice_angstrom": [[9.567, 5.524, 0.0], [-9.567, 5.524, 0.0], [0.0, 0.0, 45.313]], "sites_fractional": [["Ga", 0.9926, 0.5014, 0.6188], ["Ga", 0.1643, 0.8304, 0.6206], ["Ga", 0.0089, 0.0006, 0.6229], ["Ga", 0.1692, 0.3374, 0.6173], ["Ga", 0.3275, 0.6671, 0.6184], ["Ga", 0.3371, 0.1709, 0.6191], ["Ga", 0.498, 0.5056, 0.6173], ["Ga", 0.671, 0.8369, 0.6179], ["Ga", 0.5085, 0.0033, 0.6206], ["Ga", 0.6666, 0.3357, 0.6177], ["Ga", 0.8308, 0.6688, 0.618], ["Ga", 0.8397, 0.17, 0.6175], ["N", 0.1614, 0.6665, 0.6045], ["N", 0.3361, 0.9998, 0.6074], ["N", 0.1681, 0.1674, 0.6056], ["N", 0.3312, 0.5038, 0.6034], ["N", 0.4994, 0.8342, 0.606], ["N", 0.4999, 0.3377, 0.6046], ["N", 0.6663, 0.6698, 0.6036], ["N", 0.8427, 0.0023, 0.6054], ["N", 0.6704, 0.1693, 0.6046], ["N", 0.8299, 0.5021, 0.6039], ["N", 0.0012, 0.8351, 0.6059], ["N", 0.0029, 0.3397, 0.6049], ["Ga", 0.1657, 0.6667, 0.5618], ["Ga", 0.3337, 0.9995, 0.5629], ["Ga", 0.1661, 0.1658, 0.5623], ["Ga", 0.3331, 0.5006, 0.5611], ["Ga", 0.4998, 0.8335, 0.5622], ["Ga", 0.4999, 0.334, 0.5616], ["Ga", 0.6668, 0.6671, 0.5612], ["Ga", 0.8356, 0.0001, 0.5622], ["Ga", 0.6669, 0.1667, 0.5617], ["Ga", 0.833, 0.5004, 0.5613], ["Ga", 0.0004, 0.8342, 0.5625], ["Ga", 0.0005, 0.3346, 0.5617], ["N", 0.0, 0.5, 0.5478], ["N", 0.1667, 0.8333, 0.5478], ["N", 0.0, 0.0, 0.5478], ["N", 0.1667, 0.3333, 0.5478], ["N", 0.3333, 0.6667, 0.5478], ["N", 0.3333, 0.1667, 0.5478], ["N", 0.5, 0.5, 0.5478], ["N", 0.6667, 0.8333, 0.5478], ["N", 0.5, 0.0, 0.5478], ["N", 0.6667, 0.3333, 0.5478], ["N", 0.8333, 0.6667, 0.5478], ["N", 0.8333, 0.1667, 0.5478], ["Ga", 0.0, 0.5, 0.5046], ["Ga", 0.1667, 0.8333, 0.5046], ["Ga", 0.0, 0.0, 0.5046], ["Ga", 0.1667, 0.3333, 0.5046], ["Ga", 0.3333, 0.6667, 0.5046], ["Ga", 0.3333, 0.1667, 0.5046], ["Ga", 0.5, 0.5, 0.5046], ["Ga", 0.6667, 0.8333, 0.5046], ["Ga", 0.5, 0.0, 0.5046], ["Ga", 0.6667, 0.3333, 0.5046], ["Ga", 0.8333, 0.6667, 0.5046], ["Ga", 0.8333, 0.1667, 0.5046], ["N", 0.1667, 0.6667, 0.4904], ["N", 0.3333, 1.0, 0.4904], ["N", 0.1667, 0.1667, 0.4904], ["N", 0.3333, 0.5, 0.4904], ["N", 0.5, 0.8333, 0.4904], ["N", 0.5, 0.3333, 0.4904], ["N", 0.6667, 0.6667, 0.4904], ["N", 0.8333, 1.0, 0.4904], ["N", 0.6667, 0.1667, 0.4904], ["N", 0.8333, 0.5, 0.4904], ["N", 0.0, 0.8333, 0.4904], ["N", 1.0, 0.3333, 0.4904], ["Ga", 0.1667, 0.6667, 0.4472], ["Ga", 0.3333, 1.0, 0.4472], ["Ga", 0.1667, 0.1667, 0.4472], ["Ga", 0.3333, 0.5, 0.4472], ["Ga", 0.5, 0.8333, 0.4472], ["Ga", 0.5, 0.3333, 0.4472], ["Ga", 0.6667, 0.6667, 0.4472], ["Ga", 0.8333, 1.0, 0.4472], ["Ga", 0.6667, 0.1667, 0.4472], ["Ga", 0.8333, 0.5, 0.4472], ["Ga", 0.0, 0.8333, 0.4472], ["Ga", 1.0, 0.3333, 0.4472], ["N", 0.0, 0.5, 0.4331], ["N", 0.1667, 0.8333, 0.4331], ["N", 0.0, 0.0, 0.4331], ["N", 0.1667, 0.3333, 0.4331], ["N", 0.3333, 0.6667, 0.4331], ["N", 0.3333, 0.1667, 0.4331], ["N", 0.5, 0.5, 0.4331], ["N", 0.6667, 0.8333, 0.4331], ["N", 0.5, 0.0, 0.4331], ["N", 0.6667, 0.3333, 0.4331], ["N", 0.8333, 0.6667, 0.4331], ["N", 0.8333, 0.1667, 0.4331], ["Ga", 0.0, 0.5, 0.3899], ["Ga", 0.1667, 0.8333, 0.3899], ["Ga", 0.0, 0.0, 0.3899], ["Ga", 0.1667, 0.3333, 0.3899], ["Ga", 0.3333, 0.6667, 0.3899], ["Ga", 0.3333, 0.1667, 0.3899], ["Ga", 0.5, 0.5, 0.3899], ["Ga", 0.6667, 0.8333, 0.3899], ["Ga", 0.5, 0.0, 0.3899], ["Ga", 0.6667, 0.3333, 0.3899], ["Ga", 0.8333, 0.6667, 0.3899], ["Ga", 0.8333, 0.1667, 0.3899], ["N", 0.1667, 0.6667, 0.3758], ["N", 0.3333, 1.0, 0.3758], ["N", 0.1667, 0.1667, 0.3758], ["N", 0.3333, 0.5, 0.3758], ["N", 0.5, 0.8333, 0.3758], ["N", 0.5, 0.3333, 0.3758], ["N", 0.6667, 0.6667, 0.3758], ["N", 0.8333, 1.0, 0.3758], ["N", 0.6667, 0.1667, 0.3758], ["N", 0.8333, 0.5, 0.3758], ["N", 0.0, 0.8333, 0.3758], ["N", 1.0, 0.3333, 0.3758], ["H", 0.3333, 1.0, 0.3533], ["H", 0.1667, 0.1667, 0.3533], ["H", 0.3333, 0.5, 0.3533], ["H", 0.5, 0.8333, 0.3533], ["H", 0.6667, 0.6667, 0.3533], ["H", 0.6667, 0.1667, 0.3533], ["H", 0.8333, 0.5, 0.3533], ["H", 0.0, 0.8333, 0.3533], ["H", 1.0, 0.3333, 0.3533], ["Ga", 0.9946, 0.4977, 0.9989], ["Ga", 0.1612, 0.8315, 0.0023], ["Ga", 0.9957, 0.9983, 0.9997], ["Ga", 0.1619, 0.3345, 0.998], ["Ga", 0.3286, 0.6628, 0.9994], ["Ga", 0.3269, 0.1629, 0.9963], ["Ga", 0.4969, 0.5014, 0.9989], ["Ga", 0.6632, 0.8294, 0.0003], ["Ga", 0.4967, 0.9993, 0.0037], ["Ga", 0.6628, 0.3304, 0.001], ["Ga", 0.8315, 0.6628, 0.002], ["Ga", 0.8268, 0.1639, 0.0016], ["N", 0.1618, 0.6625, 0.014], ["N", 0.3284, 0.0005, 0.0147], ["N", 0.1629, 0.1678, 0.0123], ["N", 0.3287, 0.4974, 0.0137], ["N", 0.4957, 0.8291, 0.0143], ["N", 0.4939, 0.3315, 0.0123], ["N", 0.6643, 0.6635, 0.0144], ["N", 0.829, 0.9982, 0.0145], ["N", 0.6631, 0.1654, 0.0157], ["N", 0.8298, 0.4957, 0.0151], ["N", 0.9958, 0.8328, 0.0151], ["N", 0.9959, 0.3315, 0.0136], ["Ga", 0.1661, 0.6656, 0.0571], ["Ga", 0.3324, 0.001, 0.0575], ["Ga", 0.1667, 0.1673, 0.0561], ["Ga", 0.3326, 0.4995, 0.0568], ["Ga", 0.4994, 0.832, 0.0574], ["Ga", 0.4985, 0.3329, 0.0563], ["Ga", 0.6661, 0.666, 0.0573], ["Ga", 0.8331, 0.9997, 0.0573], ["Ga", 0.6669, 0.1671, 0.0583], ["Ga", 0.8335, 0.4993, 0.0576], ["Ga", 0.9995, 0.8337, 0.0578], ["Ga", 0.0003, 0.3336, 0.0569], ["N", 0.0, 0.5, 0.0714], ["N", 0.1667, 0.8333, 0.0714], ["N", 0.0, 0.0, 0.0714], ["N", 0.1667, 0.3333, 0.0714], ["N", 0.3333, 0.6667, 0.0714], ["N", 0.3333, 0.1667, 0.0714], ["N", 0.5, 0.5, 0.0714], ["N", 0.6667, 0.8333, 0.0714], ["N", 0.5, 0.0, 0.0714], ["N", 0.6667, 0.3333, 0.0714], ["N", 0.8333, 0.6667, 0.0714], ["N", 0.8333, 0.1667, 0.0714], ["Ga", 0.0, 0.5, 0.1146], ["Ga", 0.1667, 0.8333, 0.1146], ["Ga", 0.0, 0.0, 0.1146], ["Ga", 0.1667, 0.3333, 0.1146], ["Ga", 0.3333, 0.6667, 0.1146], ["Ga", 0.3333, 0.1667, 0.1146], ["Ga", 0.5, 0.5, 0.1146], ["Ga", 0.6667, 0.8333, 0.1146], ["Ga", 0.5, 0.0, 0.1146], ["Ga", 0.6667, 0.3333, 0.1146], ["Ga", 0.8333, 0.6667, 0.1146], ["Ga", 0.8333, 0.1667, 0.1146], ["N", 0.1667, 0.6667, 0.1288], ["N", 0.3333, 1.0, 0.1288], ["N", 0.1667, 0.1667, 0.1288], ["N", 0.3333, 0.5, 0.1288], ["N", 0.5, 0.8333, 0.1288], ["N", 0.5, 0.3333, 0.1288], ["N", 0.6667, 0.6667, 0.1288], ["N", 0.8333, 1.0, 0.1288], ["N", 0.6667, 0.1667, 0.1288], ["N", 0.8333, 0.5, 0.1288], ["N", 0.0, 0.8333, 0.1288], ["N", 1.0, 0.3333, 0.1288], ["Ga", 0.1667, 0.6667, 0.1719], ["Ga", 0.3333, 1.0, 0.1719], ["Ga", 0.1667, 0.1667, 0.1719], ["Ga", 0.3333, 0.5, 0.1719], ["Ga", 0.5, 0.8333, 0.1719], ["Ga", 0.5, 0.3333, 0.1719], ["Ga", 0.6667, 0.6667, 0.1719], ["Ga", 0.8333, 1.0, 0.1719], ["Ga", 0.6667, 0.1667, 0.1719], ["Ga", 0.8333, 0.5, 0.1719], ["Ga", 0.0, 0.8333, 0.1719], ["Ga", 1.0, 0.3333, 0.1719], ["N", 0.0, 0.5, 0.1861], ["N", 0.1667, 0.8333, 0.1861], ["N", 0.0, 0.0, 0.1861], ["N", 0.1667, 0.3333, 0.1861], ["N", 0.3333, 0.6667, 0.1861], ["N", 0.3333, 0.1667, 0.1861], ["N", 0.5, 0.5, 0.1861], ["N", 0.6667, 0.8333, 0.1861], ["N", 0.5, 0.0, 0.1861], ["N", 0.6667, 0.3333, 0.1861], ["N", 0.8333, 0.6667, 0.1861], ["N", 0.8333, 0.1667, 0.1861], ["Ga", 0.0, 0.5, 0.2293], ["Ga", 0.1667, 0.8333, 0.2293], ["Ga", 0.0, 0.0, 0.2293], ["Ga", 0.1667, 0.3333, 0.2293], ["Ga", 0.3333, 0.6667, 0.2293], ["Ga", 0.3333, 0.1667, 0.2293], ["Ga", 0.5, 0.5, 0.2293], ["Ga", 0.6667, 0.8333, 0.2293], ["Ga", 0.5, 0.0, 0.2293], ["Ga", 0.6667, 0.3333, 0.2293], ["Ga", 0.8333, 0.6667, 0.2293], ["Ga", 0.8333, 0.1667, 0.2293], ["N", 0.1667, 0.6667, 0.2434], ["N", 0.3333, 1.0, 0.2434], ["N", 0.1667, 0.1667, 0.2434], ["N", 0.3333, 0.5, 0.2434], ["N", 0.5, 0.8333, 0.2434], ["N", 0.5, 0.3333, 0.2434], ["N", 0.6667, 0.6667, 0.2434], ["N", 0.8333, 1.0, 0.2434], ["N", 0.6667, 0.1667, 0.2434], ["N", 0.8333, 0.5, 0.2434], ["N", 0.0, 0.8333, 0.2434], ["N", 1.0, 0.3333, 0.2434], ["H", 0.3333, 1.0, 0.2659], ["H", 0.1667, 0.1667, 0.2659], ["H", 0.3333, 0.5, 0.2659], ["H", 0.5, 0.8333, 0.2659], ["H", 0.6667, 0.6667, 0.2659], ["H", 0.6667, 0.1667, 0.2659], ["H", 0.8333, 0.5, 0.2659], ["H", 0.0, 0.8333, 0.2659], ["H", 1.0, 0.3333, 0.2659], ["O", 0.0159, 0.1628, 0.7038], ["Ga", 0.4851, 0.8343, 0.8922], ["O", 0.9786, 0.0812, 0.7621], ["O", 0.1206, 0.4673, 0.6992], ["O", 0.4844, 0.5509, 0.6559], ["O", 0.244, 0.3658, 0.7689], ["O", 0.5209, 0.5907, 0.7554], ["O", 0.4896, 0.5426, 0.9594], ["O", 0.8152, 0.158, 0.9599], ["O", 0.4935, 0.6792, 0.9093], ["O", 0.3248, 0.0413, 0.8713], ["O", 0.5116, 0.2121, 0.9104], ["Hf", 0.3078, 0.1573, 0.8418], ["Ga", 0.8085, 0.4791, 0.9395], ["Hf", 0.9897, 0.8116, 0.9345], ["O", 0.9784, 0.1797, 0.9165], ["O", 0.3776, 0.3669, 0.9129], ["O", 0.1119, 0.8314, 0.8398], ["Ga", 0.7103, 0.0254, 0.6792], ["Ga", 0.2171, 0.7404, 0.7548], ["O", 0.7008, 0.4128, 0.8698], ["Ga", 0.1155, 0.6221, 0.6799], ["O", 0.4548, 0.3463, 0.8578], ["Hf", 0.3622, 0.5417, 0.7908], ["O", 0.4884, 0.002, 0.9629], ["O", 0.1806, 0.4479, 0.8936], ["Ga", 0.5562, 0.3931, 0.8955], ["Hf", 0.5229, 0.4301, 0.7356], ["Ga", 0.9668, 0.292, 0.6892], ["O", 0.8665, 0.1644, 0.6573], ["Hf", 0.5517, 0.7947, 0.7424], ["O", 0.9183, 0.7666, 0.7821], ["Ga", 0.6541, 0.1769, 0.8017], ["O", 0.1385, 0.9589, 0.9099], ["O", 0.6815, 0.5307, 0.92], ["O", 0.5684, 0.9202, 0.8585], ["O", 0.4952, 0.691, 0.7032], ["O", 0.292, 0.7274, 0.8726], ["O", 0.8525, 0.4872, 0.7163], ["Hf", 0.9133, 0.6644, 0.7445], ["O", 0.7906, 0.21, 0.7058], ["O", 0.3561, 0.0085, 0.7012], ["O", 0.4065, 0.2421, 0.7581], ["O", 0.7876, 0.8651, 0.8191], ["Ga", 0.6466, 0.6829, 0.6771], ["O", 0.818, 0.8199, 0.9151], ["O", 0.9481, 0.8368, 0.7191], ["O", 0.0796, 0.0072, 0.663], ["O", 0.521, 0.4969, 0.8071], ["O", 0.7178, 0.5345, 0.7603], ["Ga", 0.0783, 0.2531, 0.8818], ["Ga", 0.9687, 0.3204, 0.9396], ["O", 0.967, 0.4738, 0.9579], ["Ga", 0.6424, 0.6744, 0.9335], ["O", 0.1616, 0.8282, 0.9614], ["O", 0.2796, 0.647, 0.6585], ["Ga", 0.7769, 0.4998, 0.6787], ["Hf", 0.1423, 0.906, 0.697], ["O", 0.6773, 0.8292, 0.96], ["O", 0.1912, 0.1184, 0.8064], ["O", 0.1933, 0.3437, 0.6582], ["Hf", 0.3281, 0.5272, 0.685], ["Hf", 0.4324, 0.0727, 0.7429], ["O", 0.6554, 0.5517, 0.7026], ["Ga", 0.504, 0.1676, 0.6772], ["O", 0.14, 0.7936, 0.6611], ["Hf", 0.1883, 0.8345, 0.8806], ["O", 0.1839, 0.0847, 0.7219], ["Ga", 0.9055, 0.9875, 0.7256], ["Ga", 0.7377, 0.3049, 0.7294], ["O", 0.5604, 0.2633, 0.7136], ["Ga", 0.6263, 0.8803, 0.8266], ["Hf", 0.3023, 0.1519, 0.9136], ["O", 0.6744, 0.3175, 0.9606], ["O", 0.2565, 0.9207, 0.7602], ["Hf", 0.1988, 0.1751, 0.7659], ["O", 0.5124, 0.9481, 0.7434], ["O", 0.7992, 0.6583, 0.6582], ["O", 0.3209, 0.674, 0.958], ["O", 0.3748, 0.9015, 0.9113], ["O", 0.6569, 0.3352, 0.6586], ["O", 0.7425, 0.8436, 0.7603], ["Hf", 0.3279, 0.5048, 0.9302], ["O", 0.2552, 0.5136, 0.8261], ["O", 0.1154, 0.7194, 0.7167], ["Hf", 0.2001, 0.1993, 0.6852], ["O", 0.3596, 0.1884, 0.6601], ["O", 0.4987, 0.1917, 0.817], ["O", 0.974, 0.9733, 0.9595], ["O", 0.3069, 0.1506, 0.9565], ["O", 0.7279, 0.9367, 0.7122], ["O", 0.9525, 0.499, 0.6596], ["Hf", 0.6157, 0.4007, 0.8294], ["Hf", 0.6238, 0.1455, 0.933], ["O", 0.6604, 0.0005, 0.9142], ["O", 0.9494, 0.2597, 0.8585], ["O", 0.7708, 0.3352, 0.8228], ["O", 0.6898, 0.8531, 0.6584], ["O", 0.0442, 0.632, 0.7741], ["O", 0.35, 0.3762, 0.7079], ["O", 0.0212, 0.6941, 0.9056], ["O", 0.1864, 0.1773, 0.8741], ["O", 0.1556, 0.3724, 0.9571], ["O", 0.3303, 0.6679, 0.7582], ["Ga", 0.3252, 0.8384, 0.9483], ["O", 0.8503, 0.6483, 0.9617], ["Hf", 0.8245, 0.9902, 0.9333], ["Hf", 0.8623, 0.3738, 0.8637], ["Hf", 0.6957, 0.6778, 0.7907], ["O", 0.8262, 0.3355, 0.9121], ["O", 0.6448, 0.2163, 0.7629], ["O", 0.5578, 0.0392, 0.6614], ["Hf", 0.9864, 0.68, 0.8147], ["Ga", 0.8387, 0.9911, 0.7884], ["O", 0.7833, 0.5997, 0.8232], ["Ga", 0.1929, 0.5516, 0.8589], ["O", 0.7104, 0.0463, 0.8022], ["O", 0.5346, 0.7442, 0.7979], ["O", 0.0215, 0.5501, 0.8478]]}, "structure_after_r2scan": {"lattice_angstrom": [[9.567, 5.524, 0.0], [-9.567, 5.524, 0.0], [0.0, 0.0, 45.313]], "sites_fractional": [["Ga", 0.9944, 0.502, 0.6188], ["Ga", 0.1666, 0.8306, 0.6208], ["Ga", 0.0114, 0.9999, 0.6232], ["Ga", 0.1712, 0.3365, 0.6177], ["Ga", 0.329, 0.6664, 0.6187], ["Ga", 0.3391, 0.1696, 0.6195], ["Ga", 0.4996, 0.5049, 0.6173], ["Ga", 0.6723, 0.836, 0.6179], ["Ga", 0.5109, 0.0028, 0.6206], ["Ga", 0.6687, 0.3356, 0.618], ["Ga", 0.8324, 0.6685, 0.618], ["Ga", 0.8418, 0.1695, 0.6182], ["N", 0.1635, 0.6665, 0.6046], ["N", 0.3385, 0.9994, 0.6073], ["N", 0.1704, 0.1669, 0.6057], ["N", 0.3328, 0.5034, 0.6035], ["N", 0.5008, 0.8334, 0.606], ["N", 0.5016, 0.337, 0.6047], ["N", 0.6678, 0.6693, 0.6036], ["N", 0.844, 0.002, 0.6055], ["N", 0.673, 0.1694, 0.6047], ["N", 0.8312, 0.5019, 0.6038], ["N", 0.0032, 0.8345, 0.606], ["N", 0.0046, 0.3394, 0.6053], ["Ga", 0.166, 0.6668, 0.5619], ["Ga", 0.334, 0.9994, 0.563], ["Ga", 0.1664, 0.1657, 0.5624], ["Ga", 0.3331, 0.5006, 0.5612], ["Ga", 0.4999, 0.8334, 0.5623], ["Ga", 0.5001, 0.3339, 0.5618], ["Ga", 0.6669, 0.6671, 0.5613], ["Ga", 0.8359, 0.0002, 0.5624], ["Ga", 0.6674, 0.1669, 0.5619], ["Ga", 0.833, 0.5004, 0.5614], ["Ga", 0.0007, 0.8343, 0.5626], ["Ga", 0.0007, 0.3346, 0.5619], ["N", 0.0, 0.5, 0.5478], ["N", 0.1667, 0.8333, 0.5478], ["N", 0.0, 0.0, 0.5478], ["N", 0.1667, 0.3333, 0.5478], ["N", 0.3333, 0.6667, 0.5478], ["N", 0.3333, 0.1667, 0.5478], ["N", 0.5, 0.5, 0.5478], ["N", 0.6667, 0.8333, 0.5478], ["N", 0.5, 0.0, 0.5478], ["N", 0.6667, 0.3333, 0.5478], ["N", 0.8333, 0.6667, 0.5478], ["N", 0.8333, 0.1667, 0.5478], ["Ga", 0.0, 0.5, 0.5046], ["Ga", 0.1667, 0.8333, 0.5046], ["Ga", 0.0, 0.0, 0.5046], ["Ga", 0.1667, 0.3333, 0.5046], ["Ga", 0.3333, 0.6667, 0.5046], ["Ga", 0.3333, 0.1667, 0.5046], ["Ga", 0.5, 0.5, 0.5046], ["Ga", 0.6667, 0.8333, 0.5046], ["Ga", 0.5, 0.0, 0.5046], ["Ga", 0.6667, 0.3333, 0.5046], ["Ga", 0.8333, 0.6667, 0.5046], ["Ga", 0.8333, 0.1667, 0.5046], ["N", 0.1667, 0.6667, 0.4904], ["N", 0.3333, 1.0, 0.4904], ["N", 0.1667, 0.1667, 0.4904], ["N", 0.3333, 0.5, 0.4904], ["N", 0.5, 0.8333, 0.4904], ["N", 0.5, 0.3333, 0.4904], ["N", 0.6667, 0.6667, 0.4904], ["N", 0.8333, 1.0, 0.4904], ["N", 0.6667, 0.1667, 0.4904], ["N", 0.8333, 0.5, 0.4904], ["N", 0.0, 0.8333, 0.4904], ["N", 1.0, 0.3333, 0.4904], ["Ga", 0.1667, 0.6667, 0.4472], ["Ga", 0.3333, 1.0, 0.4472], ["Ga", 0.1667, 0.1667, 0.4472], ["Ga", 0.3333, 0.5, 0.4472], ["Ga", 0.5, 0.8333, 0.4472], ["Ga", 0.5, 0.3333, 0.4472], ["Ga", 0.6667, 0.6667, 0.4472], ["Ga", 0.8333, 1.0, 0.4472], ["Ga", 0.6667, 0.1667, 0.4472], ["Ga", 0.8333, 0.5, 0.4472], ["Ga", 0.0, 0.8333, 0.4472], ["Ga", 1.0, 0.3333, 0.4472], ["N", 0.0, 0.5, 0.4331], ["N", 0.1667, 0.8333, 0.4331], ["N", 0.0, 0.0, 0.4331], ["N", 0.1667, 0.3333, 0.4331], ["N", 0.3333, 0.6667, 0.4331], ["N", 0.3333, 0.1667, 0.4331], ["N", 0.5, 0.5, 0.4331], ["N", 0.6667, 0.8333, 0.4331], ["N", 0.5, 0.0, 0.4331], ["N", 0.6667, 0.3333, 0.4331], ["N", 0.8333, 0.6667, 0.4331], ["N", 0.8333, 0.1667, 0.4331], ["Ga", 0.0, 0.5, 0.3899], ["Ga", 0.1667, 0.8333, 0.3899], ["Ga", 0.0, 0.0, 0.3899], ["Ga", 0.1667, 0.3333, 0.3899], ["Ga", 0.3333, 0.6667, 0.3899], ["Ga", 0.3333, 0.1667, 0.3899], ["Ga", 0.5, 0.5, 0.3899], ["Ga", 0.6667, 0.8333, 0.3899], ["Ga", 0.5, 0.0, 0.3899], ["Ga", 0.6667, 0.3333, 0.3899], ["Ga", 0.8333, 0.6667, 0.3899], ["Ga", 0.8333, 0.1667, 0.3899], ["N", 0.1667, 0.6667, 0.3758], ["N", 0.3333, 1.0, 0.3758], ["N", 0.1667, 0.1667, 0.3758], ["N", 0.3333, 0.5, 0.3758], ["N", 0.5, 0.8333, 0.3758], ["N", 0.5, 0.3333, 0.3758], ["N", 0.6667, 0.6667, 0.3758], ["N", 0.8333, 1.0, 0.3758], ["N", 0.6667, 0.1667, 0.3758], ["N", 0.8333, 0.5, 0.3758], ["N", 0.0, 0.8333, 0.3758], ["N", 1.0, 0.3333, 0.3758], ["H", 0.3333, 1.0, 0.3533], ["H", 0.1667, 0.1667, 0.3533], ["H", 0.3333, 0.5, 0.3533], ["H", 0.5, 0.8333, 0.3533], ["H", 0.6667, 0.6667, 0.3533], ["H", 0.6667, 0.1667, 0.3533], ["H", 0.8333, 0.5, 0.3533], ["H", 0.0, 0.8333, 0.3533], ["H", 1.0, 0.3333, 0.3533], ["Ga", 0.9965, 0.4977, 0.9991], ["Ga", 0.1632, 0.8318, 0.0022], ["Ga", 0.9975, 0.9983, 0.9996], ["Ga", 0.1643, 0.335, 0.9982], ["Ga", 0.3303, 0.6629, 0.9995], ["Ga", 0.3286, 0.1631, 0.9963], ["Ga", 0.499, 0.5018, 0.999], ["Ga", 0.6651, 0.8297, 0.0001], ["Ga", 0.4987, 0.0001, 0.0035], ["Ga", 0.6648, 0.3308, 0.001], ["Ga", 0.8337, 0.663, 0.002], ["Ga", 0.8292, 0.1641, 0.0016], ["N", 0.1635, 0.6628, 0.0141], ["N", 0.3304, 0.0009, 0.0147], ["N", 0.1648, 0.168, 0.0124], ["N", 0.3309, 0.4981, 0.0137], ["N", 0.4977, 0.8297, 0.0142], ["N", 0.4959, 0.3317, 0.0123], ["N", 0.6665, 0.6641, 0.0144], ["N", 0.8309, 0.9982, 0.0144], ["N", 0.6653, 0.1657, 0.0156], ["N", 0.8317, 0.4959, 0.0151], ["N", 0.9979, 0.8331, 0.015], ["N", 0.998, 0.3317, 0.0137], ["Ga", 0.1662, 0.6656, 0.0571], ["Ga", 0.3326, 0.0011, 0.0574], ["Ga", 0.1669, 0.1673, 0.0561], ["Ga", 0.3328, 0.4995, 0.0568], ["Ga", 0.4997, 0.8322, 0.0573], ["Ga", 0.4987, 0.3329, 0.0562], ["Ga", 0.6664, 0.6661, 0.0573], ["Ga", 0.8332, 0.9996, 0.0572], ["Ga", 0.667, 0.167, 0.0581], ["Ga", 0.8336, 0.4993, 0.0576], ["Ga", 0.9997, 0.8337, 0.0577], ["Ga", 0.0005, 0.3336, 0.0569], ["N", 0.0, 0.5, 0.0714], ["N", 0.1667, 0.8333, 0.0714], ["N", 0.0, 0.0, 0.0714], ["N", 0.1667, 0.3333, 0.0714], ["N", 0.3333, 0.6667, 0.0714], ["N", 0.3333, 0.1667, 0.0714], ["N", 0.5, 0.5, 0.0714], ["N", 0.6667, 0.8333, 0.0714], ["N", 0.5, 0.0, 0.0714], ["N", 0.6667, 0.3333, 0.0714], ["N", 0.8333, 0.6667, 0.0714], ["N", 0.8333, 0.1667, 0.0714], ["Ga", 0.0, 0.5, 0.1146], ["Ga", 0.1667, 0.8333, 0.1146], ["Ga", 0.0, 0.0, 0.1146], ["Ga", 0.1667, 0.3333, 0.1146], ["Ga", 0.3333, 0.6667, 0.1146], ["Ga", 0.3333, 0.1667, 0.1146], ["Ga", 0.5, 0.5, 0.1146], ["Ga", 0.6667, 0.8333, 0.1146], ["Ga", 0.5, 0.0, 0.1146], ["Ga", 0.6667, 0.3333, 0.1146], ["Ga", 0.8333, 0.6667, 0.1146], ["Ga", 0.8333, 0.1667, 0.1146], ["N", 0.1667, 0.6667, 0.1288], ["N", 0.3333, 1.0, 0.1288], ["N", 0.1667, 0.1667, 0.1288], ["N", 0.3333, 0.5, 0.1288], ["N", 0.5, 0.8333, 0.1288], ["N", 0.5, 0.3333, 0.1288], ["N", 0.6667, 0.6667, 0.1288], ["N", 0.8333, 1.0, 0.1288], ["N", 0.6667, 0.1667, 0.1288], ["N", 0.8333, 0.5, 0.1288], ["N", 0.0, 0.8333, 0.1288], ["N", 1.0, 0.3333, 0.1288], ["Ga", 0.1667, 0.6667, 0.1719], ["Ga", 0.3333, 1.0, 0.1719], ["Ga", 0.1667, 0.1667, 0.1719], ["Ga", 0.3333, 0.5, 0.1719], ["Ga", 0.5, 0.8333, 0.1719], ["Ga", 0.5, 0.3333, 0.1719], ["Ga", 0.6667, 0.6667, 0.1719], ["Ga", 0.8333, 1.0, 0.1719], ["Ga", 0.6667, 0.1667, 0.1719], ["Ga", 0.8333, 0.5, 0.1719], ["Ga", 0.0, 0.8333, 0.1719], ["Ga", 1.0, 0.3333, 0.1719], ["N", 0.0, 0.5, 0.1861], ["N", 0.1667, 0.8333, 0.1861], ["N", 0.0, 0.0, 0.1861], ["N", 0.1667, 0.3333, 0.1861], ["N", 0.3333, 0.6667, 0.1861], ["N", 0.3333, 0.1667, 0.1861], ["N", 0.5, 0.5, 0.1861], ["N", 0.6667, 0.8333, 0.1861], ["N", 0.5, 0.0, 0.1861], ["N", 0.6667, 0.3333, 0.1861], ["N", 0.8333, 0.6667, 0.1861], ["N", 0.8333, 0.1667, 0.1861], ["Ga", 0.0, 0.5, 0.2293], ["Ga", 0.1667, 0.8333, 0.2293], ["Ga", 0.0, 0.0, 0.2293], ["Ga", 0.1667, 0.3333, 0.2293], ["Ga", 0.3333, 0.6667, 0.2293], ["Ga", 0.3333, 0.1667, 0.2293], ["Ga", 0.5, 0.5, 0.2293], ["Ga", 0.6667, 0.8333, 0.2293], ["Ga", 0.5, 0.0, 0.2293], ["Ga", 0.6667, 0.3333, 0.2293], ["Ga", 0.8333, 0.6667, 0.2293], ["Ga", 0.8333, 0.1667, 0.2293], ["N", 0.1667, 0.6667, 0.2434], ["N", 0.3333, 1.0, 0.2434], ["N", 0.1667, 0.1667, 0.2434], ["N", 0.3333, 0.5, 0.2434], ["N", 0.5, 0.8333, 0.2434], ["N", 0.5, 0.3333, 0.2434], ["N", 0.6667, 0.6667, 0.2434], ["N", 0.8333, 1.0, 0.2434], ["N", 0.6667, 0.1667, 0.2434], ["N", 0.8333, 0.5, 0.2434], ["N", 0.0, 0.8333, 0.2434], ["N", 1.0, 0.3333, 0.2434], ["H", 0.3333, 1.0, 0.2659], ["H", 0.1667, 0.1667, 0.2659], ["H", 0.3333, 0.5, 0.2659], ["H", 0.5, 0.8333, 0.2659], ["H", 0.6667, 0.6667, 0.2659], ["H", 0.6667, 0.1667, 0.2659], ["H", 0.8333, 0.5, 0.2659], ["H", 0.0, 0.8333, 0.2659], ["H", 1.0, 0.3333, 0.2659], ["O", 0.021, 0.1552, 0.7047], ["Ga", 0.4898, 0.8338, 0.8921], ["O", 0.9872, 0.0779, 0.7622], ["O", 0.1228, 0.4607, 0.6988], ["O", 0.4876, 0.5481, 0.656], ["O", 0.2508, 0.3624, 0.7692], ["O", 0.5287, 0.5887, 0.7557], ["O", 0.4936, 0.5421, 0.9595], ["O", 0.8209, 0.1574, 0.9599], ["O", 0.4977, 0.6787, 0.9096], ["O", 0.3307, 0.0388, 0.8717], ["O", 0.5187, 0.2117, 0.9104], ["Hf", 0.314, 0.1523, 0.8417], ["Ga", 0.8146, 0.4801, 0.9396], ["Hf", 0.9942, 0.8113, 0.9342], ["O", 0.9849, 0.1795, 0.9164], ["O", 0.384, 0.3668, 0.9129], ["O", 0.1175, 0.8324, 0.8399], ["Ga", 0.7147, 0.0206, 0.6792], ["Ga", 0.2259, 0.7384, 0.7548], ["O", 0.7087, 0.4143, 0.87], ["Ga", 0.1199, 0.6187, 0.6798], ["O", 0.4608, 0.3416, 0.8577], ["Hf", 0.3698, 0.5382, 0.791], ["O", 0.493, 0.0034, 0.9627], ["O", 0.1875, 0.4482, 0.8938], ["Ga", 0.5623, 0.3925, 0.8953], ["Hf", 0.528, 0.427, 0.7356], ["Ga", 0.9711, 0.2833, 0.6906], ["O", 0.8722, 0.1613, 0.6579], ["Hf", 0.5589, 0.792, 0.7429], ["O", 0.9263, 0.7648, 0.7822], ["Ga", 0.6631, 0.1742, 0.802], ["O", 0.145, 0.9573, 0.91], ["O", 0.6853, 0.5299, 0.9203], ["O", 0.5795, 0.9174, 0.8588], ["O", 0.4987, 0.6872, 0.7036], ["O", 0.2992, 0.7279, 0.8717], ["O", 0.8589, 0.486, 0.7162], ["Hf", 0.9227, 0.662, 0.7449], ["O", 0.7954, 0.2041, 0.7069], ["O", 0.3692, 0.0057, 0.7016], ["O", 0.4148, 0.2399, 0.7584], ["O", 0.7964, 0.8616, 0.8193], ["Ga", 0.6493, 0.6805, 0.6774], ["O", 0.8226, 0.8197, 0.9149], ["O", 0.9585, 0.8346, 0.7197], ["O", 0.0854, 0.0061, 0.6628], ["O", 0.5279, 0.4932, 0.8072], ["O", 0.7264, 0.5335, 0.7603], ["Ga", 0.0863, 0.253, 0.8818], ["Ga", 0.9753, 0.3209, 0.9396], ["O", 0.9713, 0.4728, 0.9583], ["Ga", 0.6468, 0.6743, 0.9334], ["O", 0.1655, 0.8289, 0.9614], ["O", 0.2828, 0.6426, 0.6588], ["Ga", 0.7826, 0.5006, 0.6787], ["Hf", 0.1547, 0.9044, 0.6978], ["O", 0.6821, 0.829, 0.9599], ["O", 0.1983, 0.1156, 0.8061], ["O", 0.1997, 0.34, 0.6582], ["Hf", 0.3325, 0.523, 0.6854], ["Hf", 0.443, 0.072, 0.7433], ["O", 0.6598, 0.5486, 0.7025], ["Ga", 0.5113, 0.1657, 0.6774], ["O", 0.1496, 0.7952, 0.6613], ["Hf", 0.1928, 0.8317, 0.8807], ["O", 0.1974, 0.0842, 0.7215], ["Ga", 0.9082, 0.9791, 0.7264], ["Ga", 0.7453, 0.3045, 0.7296], ["O", 0.5679, 0.261, 0.7139], ["Ga", 0.6352, 0.8773, 0.8265], ["Hf", 0.3088, 0.1511, 0.9134], ["O", 0.6803, 0.3185, 0.9608], ["O", 0.2615, 0.9184, 0.7589], ["Hf", 0.2066, 0.1725, 0.7657], ["O", 0.5208, 0.9459, 0.746], ["O", 0.8013, 0.6577, 0.6581], ["O", 0.3245, 0.6736, 0.9582], ["O", 0.3761, 0.8969, 0.9112], ["O", 0.6623, 0.3343, 0.6588], ["O", 0.7522, 0.8428, 0.7602], ["Hf", 0.3333, 0.5045, 0.9302], ["O", 0.2637, 0.5112, 0.8263], ["O", 0.1246, 0.7157, 0.7166], ["Hf", 0.2049, 0.1949, 0.6851], ["O", 0.3646, 0.183, 0.6604], ["O", 0.5055, 0.1868, 0.8173], ["O", 0.9778, 0.9735, 0.9595], ["O", 0.3115, 0.151, 0.9564], ["O", 0.7322, 0.931, 0.7122], ["O", 0.9558, 0.5046, 0.6593], ["Hf", 0.6222, 0.3971, 0.8293], ["Hf", 0.6316, 0.1472, 0.9331], ["O", 0.6632, 0.999, 0.9143], ["O", 0.9584, 0.2619, 0.8587], ["O", 0.7783, 0.332, 0.8233], ["O", 0.6895, 0.8497, 0.6584], ["O", 0.054, 0.6309, 0.7745], ["O", 0.3555, 0.3737, 0.7083], ["O", 0.0245, 0.6912, 0.9058], ["O", 0.1929, 0.1754, 0.8743], ["O", 0.1607, 0.372, 0.9572], ["O", 0.338, 0.6653, 0.7585], ["Ga", 0.3294, 0.8385, 0.9485], ["O", 0.8561, 0.6488, 0.9618], ["Hf", 0.8292, 0.9901, 0.9329], ["Hf", 0.8703, 0.375, 0.8638], ["Hf", 0.7037, 0.6742, 0.7908], ["O", 0.832, 0.3345, 0.9124], ["O", 0.6544, 0.2177, 0.7634], ["O", 0.5651, 0.0385, 0.6612], ["Hf", 0.9943, 0.6805, 0.8148], ["Ga", 0.8484, 0.9889, 0.7888], ["O", 0.7907, 0.5951, 0.823], ["Ga", 0.2002, 0.5506, 0.8588], ["O", 0.7209, 0.0445, 0.8027], ["O", 0.5436, 0.7421, 0.7978], ["O", 0.0296, 0.5509, 0.8479]]}, "definitions": "The barrier for holes is the channel's valence edge less the insulator's, and that for electrons is the insulator's conduction edge less the channel's. By our own rule, the glass's valence edge passes over one filled level for every 20 anions, which in oxides usually puts it 0.2 to 0.7 eV under the highest, and with nitrogen can put it further. Its conduction edge passes over up to as many empty levels that are spread over fewer than ten atoms.", "run_times": ["r²SCAN and HSE06 on the channel's crystal (4 atoms): 11 s on 16 vCPUs (Intel Xeon).", "melt, quench and vibrations of the glass with PET-MAD, 6 runs (110 atoms): 1,076 to 1,685 s each on 4 vCPUs (Intel Xeon).", "r²SCAN relaxation of the glass in the DFT code, 6 runs (110 atoms): 216 to 539 s each on 16 vCPUs (AMD EPYC).", "levels of the glass in the DFT code, once with HSE06 and twice with dielectric-dependent PBE0, 6 runs (110 atoms): 463 to 854 s each on 16 vCPUs (AMD EPYC, Intel Xeon).", "melt and quench of the insulator on the channel with PET-MAD, 10 runs (287 atoms): 1,019 to 2,301 s each on 16 vCPUs (AMD EPYC).", "r²SCAN relaxation of the stack in the DFT code, 10 runs (377 atoms): 368 to 725 s each on 16 vCPUs (AMD EPYC, Intel Xeon)."]}